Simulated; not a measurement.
{"formula": "ZrTiAl4", "space_group": "F-43m", "property": "electric field gradients and quadrupole couplings", "method": {"name": "r²SCAN", "program": "dft", "known_error": "In our tests on 74 crystals, 83 quadrupole couplings of various elements lay typically 10% from the measured ones, and within 25% four times in five, though small ones can be far off."}, "notes": ["The gradients are for atoms at rest. Vzz is the tensor's principal value of largest size. A coupling is the size of eQVzz/h, for the isotope's tabulated quadrupole moment Q (Stone, IAEA, INDC(NDS)-0833, 2021)."], "structure": {"cell": {"a": 7.38}, "sites": [["Zr", "4a", 0, 0, 0], ["Ti", "4c", 0.25, 0.25, 0.25], ["Al", "16e", 0.6249, 0.6249, 0.6249]], "relaxed_in": "r²SCAN", "starting_structure": "a calculated one from the Alexandria database"}, "values": {"sites": {"Zr": {"Vzz_1e21_V_per_m2": 0.0}, "Ti": {"Vzz_1e21_V_per_m2": 0.0}, "Al": {"Vzz_1e21_V_per_m2": 0.41, "asymmetry": 0.0, "Vzz_axis": "along ⟨111⟩", "isotope": "27Al", "quadrupole_coupling_size_MHz": 1.47, "highest_NQR_line_MHz": 0.44}}}, "ground_state": {"method": "r²SCAN", "program": "dft", "energy_above_hull_meV_per_atom": 51, "magnetic_order": "none"}, "notes_on_the_results": {"notes": ["Among the atoms of Al, Vzz lies along 4 different directions.", "By Löwdin's projections, Al's p orbital along the axis of Vzz holds 0.70 electrons, and the two across it 0.85 each on average. These counts move charge from anions to cations, so they compare only between sites with like neighbours, and to about 0.03 electron. In our tests an imbalance of under 0.2 electron followed the gradient poorly."]}, "run_times": {"this_property": ["r²SCAN single point with electric field gradients, 2 runs (6 atoms): 11 s (12×12×12 k-mesh) and 26 s (16×16×16 k-mesh) on 4 vCPUs (Intel Xeon).", "r²SCAN single point (6 atoms, 1,024 k-points): 12 s on 4 vCPUs (Intel Xeon).", "Together these used 3.3 vCPU-minutes."]}}